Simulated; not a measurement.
{"formula": "Ho2O2(SO4)", "space_group": "C2/c", "property": "infrared spectrum", "method": {"name": "r²SCAN, from the harmonic vibrations at Γ and the Born charges", "program": "our DFT code", "known_error": "In our tests of r²SCAN on 200 measured infrared and Raman lines of 41 crystals, half of the frequencies were within 1.6% and nine in ten within 7%, soft ones worst, but no intensity was compared with a measurement; none of those tests used our PAW files with 4f in the core."}, "notes": ["By symmetry, the optical modes are 13Ag + 14Bg, seen in Raman spectra alone; and 12Au + 12Bu, seen in infrared spectra alone.", "Only a few kinds of bond are examined in naming a mode's motion, so it may also stretch others.", "The lines are at their harmonic, transverse frequencies. Stability away from Γ wasn't calculated. Intensities are areas, averaged over directions and for a mole of the formula as it's written. A relative one has the largest as 100, and is null where symmetry forbids the line. Brackets give the direction of the field that is absorbed. Only the main shares of the kinetic energy are given.", "The remaining notes are on the crystal's structure and ground state.", "Ho is calculated as trivalent, with its 4f electrons held in the core, so their moment and levels are left out. Its PAW file is pslibrary's, regenerated with an added f projector that was set by agreement with VASP.", "The gap in r²SCAN is usually too narrow, but the 4f levels that are left out, above all Pr's and Tb's, can really lie inside a wide gap, and make the real one narrower still."], "caution": "Some of these results are doubtful; see the notes after them.", "values": {"infrared_active_lines": 24, "strongest_line_cm-1": 1050, "its_intensity_km_per_mol": 961, "total_intensity_km_per_mol": 6483, "highest_polar_longitudinal_frequency_cm-1": 1244, "lines": [{"frequency_cm-1": 77, "symmetry": "Au (∥ b)", "relative_intensity": 3, "raman_active": false, "kinetic_energy": "Ho 78%, O 17%"}, {"frequency_cm-1": 94, "symmetry": "Bg", "relative_intensity": null, "raman_active": true, "kinetic_energy": "Ho 91%"}, {"frequency_cm-1": 102, "symmetry": "Bu (⊥ b)", "relative_intensity": 5, "raman_active": false, "kinetic_energy": "Ho 81%"}, {"frequency_cm-1": 110, "symmetry": "Ag", "relative_intensity": null, "raman_active": true, "kinetic_energy": "Ho 98%"}, {"frequency_cm-1": 127, "symmetry": "Ag", "relative_intensity": null, "raman_active": true, "kinetic_energy": "Ho 99%"}, {"frequency_cm-1": 130, "symmetry": "Bg", "relative_intensity": null, "raman_active": true, "kinetic_energy": "Ho 95%"}, {"frequency_cm-1": 131, "symmetry": "Au (∥ b)", "relative_intensity": 13, "raman_active": false, "kinetic_energy": "O 49%, Ho 35%, S 16%", "motion": "shifts SO₄ groups"}, {"frequency_cm-1": 132, "symmetry": "Bu (⊥ b)", "relative_intensity": 17, "raman_active": false, "kinetic_energy": "O 44%, Ho 37%, S 18%", "motion": "shifts SO₄ groups"}, {"frequency_cm-1": 163, "symmetry": "Bg", "relative_intensity": null, "raman_active": true, "kinetic_energy": "O 62%, S 29%", "motion": "shifts SO₄ groups"}, {"frequency_cm-1": 172, "symmetry": "Ag", "relative_intensity": null, "raman_active": true, "kinetic_energy": "Ho 69%, O 21%"}, {"frequency_cm-1": 173, "symmetry": "Bu (⊥ b)", "relative_intensity": 27, "raman_active": false, "kinetic_energy": "O 56%, Ho 23%, S 21%", "motion": "shifts SO₄ groups"}, {"frequency_cm-1": 175, "symmetry": "Bg", "relative_intensity": null, "raman_active": true, "kinetic_energy": "Ho 92%"}, {"frequency_cm-1": 177, "symmetry": "Au (∥ b)", "relative_intensity": 2, "raman_active": false, "kinetic_energy": "O 93%", "motion": "turns SO₄ groups"}, {"frequency_cm-1": 193, "symmetry": "Au (∥ b)", "relative_intensity": 0, "raman_active": false, "kinetic_energy": "Ho 97%"}, {"frequency_cm-1": 194, "symmetry": "Ag", "relative_intensity": null, "raman_active": true, "kinetic_energy": "O 98%", "motion": "turns SO₄ groups"}, {"frequency_cm-1": 198, "symmetry": "Bg", "relative_intensity": null, "raman_active": true, "kinetic_energy": "O 96%", "motion": "turns SO₄ groups"}, {"frequency_cm-1": 198, "symmetry": "Ag", "relative_intensity": null, "raman_active": true, "kinetic_energy": "O 50%, Ho 31%, S 18%", "motion": "shifts SO₄ groups"}, {"frequency_cm-1": 205, "symmetry": "Bg", "relative_intensity": null, "raman_active": true, "kinetic_energy": "O 64%, S 29%", "motion": "shifts SO₄ groups"}, {"frequency_cm-1": 219, "symmetry": "Bu (⊥ b)", "relative_intensity": 4, "raman_active": false, "kinetic_energy": "O 98%", "motion": "turns SO₄ groups"}, {"frequency_cm-1": 222, "symmetry": "Bu (⊥ b)", "relative_intensity": 3, "raman_active": false, "kinetic_energy": "O 95%", "motion": "turns SO₄ groups"}, {"frequency_cm-1": 274, "symmetry": "Bg", "relative_intensity": null, "raman_active": true, "kinetic_energy": "O 98%", "motion": "turns SO₄ groups"}, {"frequency_cm-1": 324, "symmetry": "Au (∥ b)", "relative_intensity": 68, "raman_active": false, "kinetic_energy": "O 93%", "motion": "stretches Ho–O"}, {"frequency_cm-1": 359, "symmetry": "Ag", "relative_intensity": null, "raman_active": true, "kinetic_energy": "O 99%", "motion": "stretches Ho–O"}, {"frequency_cm-1": 369, "symmetry": "Bu (⊥ b)", "relative_intensity": 96, "raman_active": false, "kinetic_energy": "O 94%", "motion": "stretches Ho–O"}, {"frequency_cm-1": 387, "symmetry": "Bg", "relative_intensity": null, "raman_active": true, "kinetic_energy": "O 96%", "motion": "stretches Ho–O"}, {"frequency_cm-1": 414, "symmetry": "Bu (⊥ b)", "relative_intensity": 26, "raman_active": false, "kinetic_energy": "O 96%", "motion": "stretches Ho–O"}, {"frequency_cm-1": 423, "symmetry": "Au (∥ b)", "relative_intensity": 43, "raman_active": false, "kinetic_energy": "O 97%", "motion": "stretches Ho–O"}, {"frequency_cm-1": 456, "symmetry": "Ag", "relative_intensity": null, "raman_active": true, "kinetic_energy": "O 99%", "motion": "stretches Ho–O"}, {"frequency_cm-1": 473, "symmetry": "Au (∥ b)", "relative_intensity": 0, "raman_active": false, "kinetic_energy": "O 99%", "motion": "bends SO₄ groups"}, {"frequency_cm-1": 483, "symmetry": "Ag", "relative_intensity": null, "raman_active": true, "kinetic_energy": "O 100%", "motion": "bends SO₄ groups"}, {"frequency_cm-1": 491, "symmetry": "Au (∥ b)", "relative_intensity": 0, "raman_active": false, "kinetic_energy": "O 100%", "motion": "bends SO₄ groups"}, {"frequency_cm-1": 495, "symmetry": "Bg", "relative_intensity": null, "raman_active": true, "kinetic_energy": "O 98%", "motion": "stretches Ho–O"}, {"frequency_cm-1": 498, "symmetry": "Bu (⊥ b)", "relative_intensity": 34, "raman_active": false, "kinetic_energy": "O 94%", "motion": "stretches Ho–O"}, {"frequency_cm-1": 504, "symmetry": "Ag", "relative_intensity": null, "raman_active": true, "kinetic_energy": "O 100%", "motion": "bends SO₄ groups"}, {"frequency_cm-1": 510, "symmetry": "Ag", "relative_intensity": null, "raman_active": true, "kinetic_energy": "O 100%", "motion": "stretches Ho–O"}, {"frequency_cm-1": 536, "symmetry": "Bg", "relative_intensity": null, "raman_active": true, "kinetic_energy": "O 97%", "motion": "stretches Ho–O"}, {"frequency_cm-1": 551, "symmetry": "Au (∥ b)", "relative_intensity": 1, "raman_active": false, "kinetic_energy": "O 99%", "motion": "stretches Ho–O"}, {"frequency_cm-1": 598, "symmetry": "Au (∥ b)", "relative_intensity": 12, "raman_active": false, "kinetic_energy": "O 72%, S 27%", "motion": "bends SO₄ groups"}, {"frequency_cm-1": 601, "symmetry": "Ag", "relative_intensity": null, "raman_active": true, "kinetic_energy": "O 71%, S 29%", "motion": "bends SO₄ groups"}, {"frequency_cm-1": 610, "symmetry": "Bu (⊥ b)", "relative_intensity": 10, "raman_active": false, "kinetic_energy": "O 75%, S 24%", "motion": "bends SO₄ groups"}, {"frequency_cm-1": 643, "symmetry": "Bg", "relative_intensity": null, "raman_active": true, "kinetic_energy": "O 79%, S 21%", "motion": "bends SO₄ groups"}, {"frequency_cm-1": 647, "symmetry": "Bg", "relative_intensity": null, "raman_active": true, "kinetic_energy": "O 81%, S 18%", "motion": "bends SO₄ groups"}, {"frequency_cm-1": 650, "symmetry": "Bu (⊥ b)", "relative_intensity": 11, "raman_active": false, "kinetic_energy": "O 81%, S 19%", "motion": "bends SO₄ groups"}, {"frequency_cm-1": 995, "symmetry": "Au (∥ b)", "relative_intensity": 6, "raman_active": false, "kinetic_energy": "O 98%", "motion": "stretches S–O symmetrically"}, {"frequency_cm-1": 1007, "symmetry": "Ag", "relative_intensity": null, "raman_active": true, "kinetic_energy": "O 99%", "motion": "stretches S–O symmetrically"}, {"frequency_cm-1": 1050, "symmetry": "Bu (⊥ b)", "relative_intensity": 100, "raman_active": false, "kinetic_energy": "O 57%, S 43%", "motion": "stretches S–O antisymmetrically"}, {"frequency_cm-1": 1118, "symmetry": "Au (∥ b)", "relative_intensity": 94, "raman_active": false, "kinetic_energy": "O 59%, S 41%", "motion": "stretches S–O antisymmetrically"}, {"frequency_cm-1": 1119, "symmetry": "Ag", "relative_intensity": null, "raman_active": true, "kinetic_energy": "O 61%, S 39%", "motion": "stretches S–O antisymmetrically"}, {"frequency_cm-1": 1144, "symmetry": "Bg", "relative_intensity": null, "raman_active": true, "kinetic_energy": "O 56%, S 44%", "motion": "stretches S–O antisymmetrically"}, {"frequency_cm-1": 1179, "symmetry": "Bg", "relative_intensity": null, "raman_active": true, "kinetic_energy": "O 55%, S 45%", "motion": "stretches S–O antisymmetrically"}, {"frequency_cm-1": 1181, "symmetry": "Bu (⊥ b)", "relative_intensity": 98, "raman_active": false, "kinetic_energy": "O 56%, S 44%", "motion": "stretches S–O antisymmetrically"}]}, "structure": {"cell": {"a": 13.266, "b": 4.13, "c": 7.959, "beta": 108.04}, "sites": [["Ho", "8f", 0.1718, 0.0098, 0.0847], ["S", "4e", 0, 0.4449, 0.25], ["O", "8f", 0.0003, 0.2313, 0.4007], ["O", "8f", 0.0957, 0.3537, 0.7989], ["O", "8f", 0.245, 0.4801, 0.6229]], "relaxed_in": "r²SCAN", "starting_structure": "a calculated one from the Open Quantum Materials Database"}, "ground_state": {"method": "r²SCAN", "program": "our DFT code", "energy_above_hull_meV_per_atom": 0, "magnetic_order_without_4f_moments": "none"}, "notes_on_the_results": {"notes": ["The second strongest line, at 1181 cm⁻¹, is 98% as strong as the strongest, so a small error could make them change places.", "The Born charges, as means over directions and each element's atoms, are 3.83 for Ho, 3.89 for S and −1.93 for O. A line's dipole needn't follow from the mean Born charges, since their principal values run from −2.79 to −1.03 for O."]}, "run_times": {"this_property": ["Our DFT code, r²SCAN DFPT Γ-point phonons, permittivity and Born charges with their ground state (18 atoms, 60 k-points): 9.3 min on 16 vCPUs (Intel Xeon)."]}}